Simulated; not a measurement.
{"material": "amorphous Sc₀.₈B₀.₂O₁.₅ on GaN", "family": "amorphous insulators on GaN and silicon carbide", "design": {"channel": "GaN", "host": "Sc", "guest": "B", "share": 0.2, "nitrogen": 0}, "what": "one cell of amorphous Sc₀.₈B₀.₂O₁.₅", "formula": "Sc35B9O66", "method": "Quenched from the melt with the learned potential PET-MAD, which also gave the vibrations, and relaxed with its cell in r²SCAN (our DFT code). The gap with vibrations is from one snapshot, so its difference from the gap at rest is noisy. A gap is at Γ. It passes over one filled level for every 20 anions, and up to as many empty ones that are spread over fewer than ten atoms. Our DFT code is version 0.2.0, and VASP is version 6.6.1, in our patched build r10. PET-MAD gives forces in two ways, as the gradient of its energy and by a quicker direct prediction, which needn't agree with it. This cell was quenched with the gradient, and the glasses in the method's own check against measurements with the direct forces. The optical permittivity is from r²SCAN in VASP.", "check_against_measurements": {"summary": "Barriers for holes were compared with 18 photoemission values from three groups, mostly of simple oxides on GaN. A change of insulator within one group's values was 0.63 eV off, against 1.03 eV for predicting no change, but among the metal oxides alone it was hardly better than predicting no change. Barriers for electrons failed the same check (1.6 eV off, no better than no change), and oxynitrides, the interface's own dipole and the other properties are unchecked.", "properties": {"barrier for holes": {"bar": "missed, with an error in a change of 0.63 eV, where 0.5 was allowed and predicting no change gives 1.03", "least_change_taken_as_resolved": "0.65 eV"}}, "failed": {"barrier for electrons": "an error in a change of 1.63 eV, against a bar of 0.50 and 1.60 for predicting no change"}}, "known_limit": "Against 12 measured cases on GaN and SiC, ten of this method's conduction edges were within about 0.8 eV, as often high as low. MgO's was about 3 eV too low, and that of an oxide of Al and Ti 1.5 eV too high. So a change in the barrier for electrons between insulators was no better than predicting none.", "caveats": ["By our own rule, a cell is partly crystallised if its cations' strongest Bragg peak is over half a perfect crystal's. Glassy ones have 0.15 to 0.4 of it, and some lie between.", "The hybrid's gaps of these glasses can miss those of real films by about 2 eV either way. Silica's is 9.9 eV against a measured 8.9 (Afanas'ev and Stesmans, 2000), and MgO's barriers on GaN are 2.3 eV for holes and 0.1 for electrons, against a measured 1.2 and 2.8 (Supardan and colleagues, 2019)."], "quench_ps": 13.8, "partly_crystallised": false, "density_g_cm3": 3.3, "optical_permittivity_zz": 3.73, "gap_ev": {"r2scan": 4.387, "hse06": 5.566, "dielectric_dependent_pbe0": 6.499, "dielectric_dependent_pbe0_with_vibrations": 6.381}, "cations": {"B": {"anions_around": 3.0, "median_bond_angstrom": 1.372}, "Sc": {"anions_around": 5.971, "median_bond_angstrom": 2.118}}, "largest_force_left_ev_angstrom": 0.041, "structure_from_learned_potential": {"lattice_angstrom": [[11.138, 0.0, 0.0], [0.0, 11.138, 0.0], [0.0, 0.0, 11.138]], "sites_fractional": [["O", 0.9498, 0.9185, 0.4869], ["O", 0.2275, 0.553, 0.6865], ["O", 0.1105, 0.8509, 0.7482], ["Sc", 0.6084, 0.9397, 0.9876], ["O", 0.6062, 0.6093, 0.8642], ["B", 0.6108, 0.9998, 0.2901], ["O", 0.8966, 0.5011, 0.4694], ["O", 0.0919, 0.1305, 0.0619], ["O", 0.8093, 0.7425, 0.5473], ["Sc", 0.5179, 0.6825, 0.5055], ["O", 0.7382, 0.0617, 0.9458], ["B", 0.2277, 0.5535, 0.8092], ["O", 0.6516, 0.4114, 0.0102], ["O", 0.5267, 0.7624, 0.0417], ["Sc", 0.534, 0.267, 0.349], ["O", 0.7469, 0.8109, 0.9728], ["B", 0.0586, 0.1659, 0.7659], ["Sc", 0.4074, 0.8231, 0.1646], ["Sc", 0.5873, 0.5894, 0.0501], ["Sc", 0.9587, 0.3321, 0.3643], ["Sc", 0.745, 0.0781, 0.7662], ["O", 0.1676, 0.1627, 0.8178], ["O", 0.8608, 0.3946, 0.8925], ["Sc", 0.0342, 0.5793, 0.1928], ["O", 0.0382, 0.2103, 0.6511], ["O", 0.3637, 0.0664, 0.5942], ["O", 0.7716, 0.4778, 0.689], ["O", 0.6251, 0.2435, 0.52], ["O", 0.9334, 0.1421, 0.3557], ["O", 0.091, 0.2707, 0.226], ["O", 0.3061, 0.9781, 0.1484], ["Sc", 0.4369, 0.7384, 0.874], ["O", 0.0409, 0.6497, 0.3554], ["O", 0.1174, 0.3733, 0.4541], ["O", 0.4635, 0.7192, 0.3193], ["O", 0.4995, 0.362, 0.8175], ["Sc", 0.8244, 0.4166, 0.0806], ["Sc", 0.2668, 0.5853, 0.0353], ["Sc", 0.4836, 0.3349, 0.0165], ["O", 0.7965, 0.9071, 0.7119], ["Sc", 0.5216, 0.2317, 0.6815], ["O", 0.857, 0.7783, 0.2512], ["O", 0.5494, 0.5171, 0.5769], ["O", 0.7091, 0.2569, 0.7467], ["O", 0.6962, 0.5562, 0.1884], ["Sc", 0.2547, 0.1068, 0.9651], ["O", 0.1404, 0.5484, 0.8937], ["Sc", 0.8852, 0.7666, 0.0759], ["Sc", 0.8893, 0.33, 0.7125], ["O", 0.1701, 0.9439, 0.9338], ["O", 0.6525, 0.4074, 0.3403], ["O", 0.9364, 0.9459, 0.0967], ["O", 0.3231, 0.6701, 0.4692], ["Sc", 0.2544, 0.3387, 0.215], ["B", 0.2656, 0.0176, 0.539], ["O", 0.4298, 0.4984, 0.075], ["Sc", 0.9581, 0.5456, 0.858], ["Sc", 0.1216, 0.8059, 0.4041], ["B", 0.6701, 0.5233, 0.3023], ["O", 0.5711, 0.0671, 0.7168], ["O", 0.5702, 0.9545, 0.1776], ["O", 0.9038, 0.5766, 0.0397], ["Sc", 0.4202, 0.4928, 0.6943], ["Sc", 0.1384, 0.8934, 0.1162], ["O", 0.8951, 0.6986, 0.7975], ["Sc", 0.0614, 0.5255, 0.5458], ["O", 0.0688, 0.73, 0.0943], ["O", 0.5715, 0.8539, 0.545], ["O", 0.262, 0.7633, 0.2823], ["Sc", 0.4699, 0.9287, 0.6743], ["Sc", 0.7193, 0.4585, 0.5234], ["O", 0.9166, 0.2395, 0.1007], ["O", 0.3751, 0.3324, 0.6178], ["B", 0.7435, 0.2068, 0.536], ["O", 0.7841, 0.095, 0.5682], ["O", 0.8305, 0.2943, 0.522], ["O", 0.7164, 0.9683, 0.3435], ["Sc", 0.9879, 0.0918, 0.511], ["B", 0.3458, 0.7131, 0.3565], ["Sc", 0.4408, 0.1002, 0.1548], ["B", 0.1941, 0.8893, 0.8278], ["Sc", 0.2511, 0.2641, 0.5117], ["Sc", 0.9102, 0.0899, 0.9939], ["O", 0.457, 0.0709, 0.9795], ["O", 0.9174, 0.4439, 0.2351], ["O", 0.3173, 0.249, 0.0716], ["Sc", 0.6761, 0.4266, 0.8294], ["Sc", 0.7212, 0.7541, 0.8101], ["O", 0.5329, 0.2577, 0.1708], ["O", 0.6782, 0.6062, 0.3961], ["Sc", 0.2495, 0.7465, 0.6393], ["O", 0.9467, 0.136, 0.8198], ["O", 0.3521, 0.2848, 0.3582], ["O", 0.1918, 0.4989, 0.172], ["O", 0.0083, 0.461, 0.7026], ["B", 0.0363, 0.2155, 0.1321], ["Sc", 0.9048, 0.9591, 0.2834], ["O", 0.3078, 0.7528, 0.027], ["O", 0.3424, 0.5676, 0.859], ["O", 0.4292, 0.7038, 0.6765], ["Sc", 0.7415, 0.9101, 0.5278], ["O", 0.178, 0.093, 0.4939], ["O", 0.5322, 0.0838, 0.3345], ["Sc", 0.8579, 0.6669, 0.3957], ["Sc", 0.9505, 0.8025, 0.6611], ["O", 0.0796, 0.9256, 0.2839], ["O", 0.3132, 0.8651, 0.7899], ["O", 0.5618, 0.8603, 0.8248], ["O", 0.0808, 0.7085, 0.5699], ["O", 0.2524, 0.8944, 0.5275]]}, "structure_after_r2scan": {"lattice_angstrom": [[11.068, 0.362, -0.005], [0.362, 11.088, -0.091], [-0.005, -0.091, 11.195]], "sites_fractional": [["O", 0.9584, 0.9154, 0.485], ["O", 0.2273, 0.5525, 0.6883], ["O", 0.1062, 0.8564, 0.7509], ["Sc", 0.6068, 0.9447, 0.9866], ["O", 0.6054, 0.6127, 0.8655], ["B", 0.6144, 0.9973, 0.289], ["O", 0.8985, 0.4948, 0.4744], ["O", 0.0869, 0.1315, 0.0662], ["O", 0.8182, 0.7443, 0.5363], ["Sc", 0.5155, 0.6839, 0.5077], ["O", 0.7373, 0.0628, 0.9438], ["B", 0.2261, 0.5589, 0.8105], ["O", 0.6509, 0.4129, 0.0116], ["O", 0.5288, 0.7697, 0.0403], ["Sc", 0.5406, 0.2718, 0.3468], ["O", 0.7481, 0.812, 0.9659], ["B", 0.0608, 0.1523, 0.7695], ["Sc", 0.4139, 0.8298, 0.169], ["Sc", 0.5825, 0.5916, 0.0518], ["Sc", 0.9563, 0.335, 0.3657], ["Sc", 0.7475, 0.0768, 0.7666], ["O", 0.1689, 0.1524, 0.8241], ["O", 0.8631, 0.3907, 0.8927], ["Sc", 0.0262, 0.586, 0.1947], ["O", 0.0411, 0.1917, 0.6541], ["O", 0.3523, 0.0686, 0.5828], ["O", 0.7727, 0.4794, 0.6929], ["O", 0.6316, 0.2478, 0.5171], ["O", 0.9273, 0.1368, 0.3492], ["O", 0.0829, 0.2734, 0.2286], ["O", 0.3054, 0.9863, 0.1539], ["Sc", 0.4355, 0.7459, 0.8775], ["O", 0.0459, 0.6369, 0.3655], ["O", 0.1212, 0.365, 0.4529], ["O", 0.4676, 0.7277, 0.3235], ["O", 0.4995, 0.3721, 0.8186], ["Sc", 0.8244, 0.4223, 0.0827], ["Sc", 0.2494, 0.6043, 0.0385], ["Sc", 0.4808, 0.3439, 0.0199], ["O", 0.7898, 0.9029, 0.7096], ["Sc", 0.5305, 0.2433, 0.6799], ["O", 0.8755, 0.7578, 0.2378], ["O", 0.5486, 0.5145, 0.5767], ["O", 0.7123, 0.2588, 0.7427], ["O", 0.6889, 0.5578, 0.1928], ["Sc", 0.2534, 0.1033, 0.9761], ["O", 0.1393, 0.5439, 0.8925], ["Sc", 0.8926, 0.7678, 0.0615], ["Sc", 0.8958, 0.3229, 0.7145], ["O", 0.1604, 0.9447, 0.9397], ["O", 0.6589, 0.4058, 0.3403], ["O", 0.9335, 0.9456, 0.097], ["O", 0.3235, 0.67, 0.4635], ["Sc", 0.2432, 0.3414, 0.2232], ["B", 0.2584, 0.0158, 0.5265], ["O", 0.4261, 0.5114, 0.0719], ["Sc", 0.9586, 0.5372, 0.8548], ["Sc", 0.12, 0.7955, 0.4072], ["B", 0.6692, 0.5222, 0.3053], ["O", 0.5693, 0.0734, 0.714], ["O", 0.5735, 0.9553, 0.1776], ["O", 0.9033, 0.5766, 0.0364], ["Sc", 0.4184, 0.4987, 0.6943], ["Sc", 0.1504, 0.8827, 0.1169], ["O", 0.8981, 0.6948, 0.7927], ["Sc", 0.0653, 0.52, 0.5482], ["O", 0.0827, 0.7189, 0.0821], ["O", 0.5701, 0.8526, 0.5521], ["O", 0.2626, 0.7564, 0.2741], ["Sc", 0.4658, 0.9383, 0.6776], ["Sc", 0.7216, 0.4564, 0.5273], ["O", 0.9065, 0.2437, 0.1074], ["O", 0.3792, 0.3347, 0.6137], ["B", 0.7498, 0.2052, 0.5364], ["O", 0.7886, 0.091, 0.5686], ["O", 0.8382, 0.2875, 0.5254], ["O", 0.7191, 0.9561, 0.3427], ["Sc", 0.9882, 0.089, 0.5047], ["B", 0.3485, 0.7136, 0.3528], ["Sc", 0.4375, 0.1092, 0.162], ["B", 0.1879, 0.8965, 0.8307], ["Sc", 0.263, 0.2524, 0.509], ["Sc", 0.9088, 0.0915, 0.9968], ["O", 0.4518, 0.0673, 0.985], ["O", 0.9113, 0.4575, 0.2417], ["O", 0.3148, 0.2516, 0.0798], ["Sc", 0.6771, 0.4287, 0.8318], ["Sc", 0.7188, 0.7513, 0.8065], ["O", 0.536, 0.2594, 0.1689], ["O", 0.6765, 0.6042, 0.4013], ["Sc", 0.2475, 0.7517, 0.6435], ["O", 0.9477, 0.1294, 0.8228], ["O", 0.3571, 0.2804, 0.3545], ["O", 0.187, 0.5003, 0.1668], ["O", 0.0132, 0.4482, 0.7014], ["B", 0.0283, 0.2172, 0.1369], ["Sc", 0.9071, 0.9566, 0.2807], ["O", 0.3076, 0.7682, 0.0339], ["O", 0.336, 0.5883, 0.8603], ["O", 0.4268, 0.704, 0.676], ["Sc", 0.7371, 0.9093, 0.5272], ["O", 0.1747, 0.0919, 0.4701], ["O", 0.5374, 0.088, 0.3349], ["Sc", 0.8566, 0.6556, 0.3873], ["Sc", 0.9511, 0.8014, 0.661], ["O", 0.0797, 0.9124, 0.2808], ["O", 0.3089, 0.8765, 0.7913], ["O", 0.5571, 0.8637, 0.8242], ["O", 0.0862, 0.705, 0.5741], ["O", 0.2467, 0.8929, 0.5271]]}, "run_times": ["r²SCAN and HSE06 on the channel's crystal in our DFT code (4 atoms): 11 s on 16 vCPUs (Intel Xeon).", "melt and quench of the insulator on the channel with PET-MAD, 10 runs (292 atoms): 1,120 to 2,130 s each on 16 vCPUs (AMD EPYC, Intel Xeon).", "r²SCAN relaxation of the stack in our DFT code, 10 runs (382 atoms): 392 to 1,082 s each on 16 vCPUs (AMD EPYC, Intel Xeon).", "melt, quench and vibrations of the glass with PET-MAD, on its energy's gradient, 6 runs (110 atoms): 3,380 to 3,686 s each on 4 vCPUs (AMD EPYC).", "r²SCAN relaxation of the glass in our DFT code, 6 runs (110 atoms): 105 to 406 s each on 16 vCPUs (AMD EPYC, Intel Xeon).", "levels of the glass in our DFT code, once with HSE06 and twice with dielectric-dependent PBE0, 6 runs (110 atoms): 232 to 527 s each on 16 vCPUs (AMD EPYC, Intel Xeon)."]}